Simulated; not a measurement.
{"formula": "NiB", "space_group": "Cmcm", "property": "relaxed structure and ground state", "method": {"name": "r²SCAN", "program": "dft", "in_general": "The crystal is relaxed with density functional theory in a plane-wave PAW code, using r²SCAN, a meta-GGA functional, with spin. DFT starts from a learned potential's guess (PET-MAD or PET-OMat) where that lies near the starting structure, and from the starting structure too where the guess goes far. A few collinear magnetic orders are tried wherever a moment survives, and the relaxation keeps the starting symmetry unless such an order lowers it. All this is at 0 K, for perfectly ordered crystals, without zero-point energy, spin–orbit coupling, a Hubbard U or long-range dispersion forces."}, "values": {"volume_Å3_per_atom": 7.9, "density_g_per_cm3": 7.31, "formation_energy_eV_per_atom": -0.245, "cohesive_energy_eV_per_atom": 5.67, "band_gap_eV": 0.0, "magnetic_order": "none"}, "structure": {"cell": {"a": 2.917, "b": 7.308, "c": 2.964}, "sites": [["Ni", "4c", 0, 0.1467, 0.25], ["B", "4c", 0, 0.432, 0.25]], "relaxed_in": "r²SCAN", "starting_structure": "a measured one from the Crystallography Open Database", "before_relaxation": {"space_group": "Cmcm", "cell": {"a": 2.925, "b": 7.396, "c": 2.966}, "sites": [["Ni", "4c", 0, 0.146, 0.25], ["B", "4c", 0, 0.44, 0.25]]}}, "measured": ["Measured at an unlisted temperature: a = 2.925 Å, b = 7.396 Å and c = 2.966 Å (Wyckoff, Crystal Structures, volume 1, 1963; COD 9008947). The relaxed volume is 1.5% smaller. In the measured cell, the relaxed fractional coordinates put every atom within 0.06 Å of its measured place."], "notes_on_the_results": {"notes": ["Relaxed NiB: space group Cmcm, 4 atoms in the primitive cell, 7.90 Å³ per atom, 7.31 g/cm³", "Neighbours: Ni has 7 B (1 at 2.09, 2 at 2.14 and 4 at 2.16 Å) and 6 Ni (4 at 2.57 and 2 at 2.61 Å). B has 2 B at 1.78 Å (112° apart) and 7 Ni (1 at 2.09, 2 at 2.14 and 4 at 2.16 Å).", "Formation energy: −0.245 eV per atom, from ferromagnetic fcc Ni (space group Fm-3m) and α-rhombohedral B (space group R-3m).", "Cohesive energy: 5.67 eV per atom, from free atoms. The elements' own are Ni 4.65, B 6.19. The calculated values leave out spin–orbit coupling.", "Magnetism: no moments. No lower state came from starting with parallel spins.", "Band gap (r²SCAN): none, so it is a metal. The density of states at the Fermi level, averaged over about 0.1 eV, is 0.26 per eV per atom."]}, "run_times": {"this_calculation": ["r²SCAN single point, 4 runs (4 atoms): from 4 s (960 k-points, light settings) to 13 s (960 k-points, spin-polarised, light settings) on 4 vCPUs, summing to 37 s.", "r²SCAN relaxation, 2 runs (4 atoms): 8 s (1,200 k-points, 6 steps) and 82 s (6,600 k-points, 9 steps) on 4 vCPUs.", "r²SCAN single point with band energies (4 atoms, 1,440 k-points, bands at 1,002 k-points): 12 s on 4 vCPUs (Intel Xeon 6975P-C).", "Together these used 9.3 vCPU-minutes."]}}